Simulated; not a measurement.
{"formula": "Co3Al", "space_group": "Fm-3m", "property": "Bader charges", "method": {"name": "r²SCAN, with Bader's analysis of the density", "program": "our DFT code", "known_error": "In our tests on over 100 crystals, our DFT code's and VASP's mean charges of an element differed by 0.01 e in the median, and by about 0.3 e at most, in perchlorates, where our DFT code's match a calculation with all the electrons."}, "notes": ["Sites are numbered by element in the order of the structure's list, and are given only where an element's atoms differ by 0.05 e or more.", "A Bader charge is not an oxidation state: in a salt it's usually smaller, and in an alloy it also counts how the atoms share the space.", "Our own script averages the atoms' charges, and gives any maximum of the density on a bond between two like atoms of a non-metal or metalloid to those atoms.", "Electrons between the atoms, as in an electride, count as an atom's unless the density has a maximum there.", "The remaining notes are on the crystal's structure and ground state.", "r²SCAN puts the magnetic metals Cr, Fe and Co too low in energy beside many of their compounds, so one that has been made can seem unstable, most of all where that element is among its competing phases.", "r²SCAN can give a metal moments that are too large, or that the real one lacks, and can choose the wrong order."], "caution": "The crystal's structure or ground state is in some doubt; see the notes after the results.", "values": {"mean_charges_e": {"Co": -0.64, "Al": 1.93}, "charges_of_unlike_sites_e": {"Co1": -0.08, "Co2": -0.92}, "mean_basin_volumes_Å3": {"Co": 13.3, "Al": 5.3}}, "structure": {"cell": {"a": 5.656}, "sites": [["Co", "4a", 0, 0, 0], ["Co", "8c", 0.25, 0.25, 0.25], ["Al", "4b", 0.5, 0.5, 0.5]], "relaxed_in": "r²SCAN", "starting_structure": "a calculated one from the Open Quantum Materials Database"}, "ground_state": {"method": "r²SCAN", "program": "our DFT code", "energy_above_hull_meV_per_atom": 43, "magnetic_order": "ferromagnetic"}, "notes_on_the_results": {"notes": ["The remaining notes are on the crystal's structure and ground state.", "The crystal's relaxation began in space group I4/mmm with 4 atoms in the primitive cell, and ended within 0.03 Å of the higher symmetry of space group Fm-3m.", "Learned potentials relaxed some other structures of this formula and put them higher, and DFT didn't calculate them, so one may still be lower."]}, "run_times": {"this_property": ["Our DFT code, r²SCAN single point with Bader charges (4 atoms, 17×17×17 k-mesh, spin-polarised): 74 s on 4 vCPUs (AMD EPYC)."]}}